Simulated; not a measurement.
{"formula": "K2Pd(SO4)2", "space_group": "P-1", "property": "relaxed structure and formation energy", "method": {"name": "r²SCAN", "program": "dft", "known_error": "On oxides and halides in our tests, it missed measured formation enthalpies by 0.07 eV per atom and volumes by 1% on average. Its competing phases and elements may have used any of our builds. Put on one zero, their energies agreed within 0.13 meV per atom in nine of ten, but about one magnetic run in fifty ended in another state."}, "notes": ["A learned potential took the relaxation's first steps, and DFT finished it. No distortion of lower symmetry was looked for, except any that an order of spins or orbitals brings, so the crystal may be unstable against one.", "The hull is built from a list of measured and predicted phases of these elements, in the same method. Most of those were relaxed by a learned potential and then loosely by DFT, which in a few left the potential's cell as it was.", "In our tests the cohesive energies of 22 transition metals missed by 0.4 eV per atom on average, and a compound carries its elements' errors in proportion.", "A label such as O1 counts that element's sites, in the structure's order.", "Our list of phases has no other structure of this formula, so none was compared.", "In our tests on compounds of Rh, Ir, Pd, Pt or Au with oxygen or a halogen, the gap in r²SCAN was typically 30 to 50% narrower than HSE06's, which may itself be too wide."], "structure": {"cell": {"a": 4.935, "b": 6.888, "c": 7.079, "alpha": 75.77, "beta": 83.42, "gamma": 68.19}, "sites": [["K", "2i", 0.3459, 0.3226, 0.2968], ["Pd", "1a", 0, 0, 0], ["S", "2i", 0.3942, 0.2599, 0.7961], ["O", "2i", 0.2124, 0.2058, 0.9745], ["O", "2i", 0.2461, 0.4787, 0.6887], ["O", "2i", 0.336, 0.7371, 0.122], ["O", "2i", 0.4669, 0.1025, 0.677]], "relaxed_in": "r²SCAN", "before_relaxation": {"source": "a guess, made by putting other elements into another crystal's structure, and relaxing or resizing it with learned potentials", "space_group": "P-1", "cell": {"a": 4.943, "b": 6.743, "c": 7.158, "alpha": 76.31, "beta": 87.56, "gamma": 70.75}, "sites": [["K", "2i", 0.3227, 0.3256, 0.2997], ["Pd", "1a", 0, 0, 0], ["S", "2i", 0.3926, 0.2603, 0.7937], ["O", "2i", 0.2137, 0.2145, 0.9654], ["O", "2i", 0.255, 0.48, 0.6794], ["O", "2i", 0.3321, 0.7375, 0.122], ["O", "2i", 0.446, 0.0972, 0.683]]}}, "values": {"formation_energy_eV_per_atom": -1.629, "energy_above_hull_meV_per_atom": 0, "cohesive_energy_eV_per_atom": 4.28, "band_gap_eV": 2.08, "gap_is_direct": false, "least_direct_gap_eV": 2.1, "density_g_per_cm3": 2.89, "volume_Å3_per_atom": 16.65, "magnetic_order": "none", "dimensions_of_bonding": 3, "is_polar": false, "nearest_neighbours_Å": {"S–O": 1.45, "Pd–O": 2.02, "K–O": 2.69}, "neighbours": {"K": "8 O at 2.69 to 3.24 Å [1 more O at 3.65 Å]", "Pd": "4 O (2 at 2.02 and 2 at 2.03 Å) [PdO₄ square, angles 85 to 95°]", "S": "4 O (1 at 1.45, 1 at 1.46 and 2 at 1.52 Å)", "O1": "1 S at 1.52 Å, 1 Pd at 2.02 Å (S–O–Pd 123°) and 1 K at 2.82 Å", "O2": "1 S at 1.46 Å and 3 K (1 at 2.73, 1 at 2.85 and 1 at 3.14 Å)", "O3": "1 S at 1.52 Å, 1 Pd at 2.03 Å (S–O–Pd 125°) and 2 K at 2.80 and 3.24 Å", "O4": "1 S at 1.45 Å and 2 K at 2.69 and 2.75 Å"}, "shortest_distances_of_other_pairs_Å": {"K–S": 3.46, "K–Pd": 3.9}, "lowest_mixture_of_other_formulas": [{"formula": "K2S2O7", "space_group": "C2/c", "share_of_atoms": 0.846, "formation_energy_eV_per_atom": -1.808, "structure_is_from": "the Materials Project"}, {"formula": "PdO", "space_group": "P4_2/mmc", "share_of_atoms": 0.154, "formation_energy_eV_per_atom": -0.586, "structure_is_from": "the Materials Project"}], "energy_above_that_mixture_meV_per_atom": -10}, "notes_on_the_results": {"notes": ["Through its 4 O, Pd shares corners with 4 S. Through its 4 O, S shares corners with 2 Pd. That count leaves out K.", "The formation energy is relative to bcc K, fcc Pd (ferromagnetic in r²SCAN, unlike the real metal; the moments lower that metal by about 10 meV per Pd atom), orthorhombic S₈ and O₂ molecules.", "No moments survive from a start with parallel spins.", "The band gap is indirect, from the zone-boundary point k = (0.5, 0, 0.5) to the zone-boundary point k = (0.5, 0.5, 0.5). The least direct gap lies at the zone-boundary point k = (0.5, 0, 0). Here k is in the reciprocal axes of the conventional cell."]}, "run_times": {"relaxation_and_ground_state": ["The learned potential PET-MAD, first guess at the structure, which DFT may not use (13 atoms): 17 s on 4 vCPUs (AMD EPYC).", "r²SCAN single point (13 atoms, 48 k-points, spin-polarised): 21 s on 4 vCPUs (Intel Xeon).", "r²SCAN single point (13 atoms, 210 k-points): 7 s on 16 vCPUs (AMD EPYC).", "r²SCAN relaxation (13 atoms, 48 k-points, 9 steps): 14 s on 16 vCPUs (Intel Xeon).", "r²SCAN single point with band energies, 2 runs (13 atoms, 48 k-points): 4 s (bands at 66 k-points) and 6 s (bands at 185 k-points) on 16 vCPUs (AMD EPYC).", "r²SCAN single point with band energies (13 atoms, 48 k-points, bands at 15 k-points): 18 s on 4 vCPUs (Intel Xeon).", "Together these used 12 vCPU-minutes."]}}